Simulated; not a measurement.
{"formula": "FrLiMnS2", "space_group": "I-4m2", "property": "band gap", "method": {"name": "HSE06, without phonons or spin–orbit coupling, but for the values that name the coupling", "program": "dft", "known_error": "In our tests on eight chalcogenides of divalent manganese, HSE06 missed the measured gap by 0.3 eV on average, and was about 1 eV too narrow in the one oxide."}, "notes": ["Whether the gap is direct is judged in the zone of the magnetic cell, which is twice as large as the crystal's primitive cell and folds its bands.", "Excitations within a partly filled d shell can absorb light far below this gap.", "That is with the moments along c, and is only an estimate, since a magnet's band edges may be other states in the two methods.", "The remaining notes are on the crystal's structure and ground state.", "Nearly all the compounds of Fr from which the hull is built are copies of like elements' compounds, so a missing competing phase is likelier than usual.", "r²SCAN+rVV10 can choose the wrong magnetic order, or give one to a crystal that really has none."], "structure": {"cell": {"a": 4.132, "c": 14.142}, "sites": [["Fr", "2a", 0, 0, 0], ["Li", "2c", 0, 0.5, 0.25], ["Mn", "2d", 0, 0.5, 0.75], ["S", "4e", 0, 0, 0.3394]], "relaxed_in": "r²SCAN+rVV10", "starting_structure": "a guess, made by putting other elements into another crystal's structure, with its cell estimated from like compounds, by learned potentials and a fit to DFT's volumes"}, "values": {"band_gap_eV": 3.46, "gap_type": "indirect", "least_direct_gap_eV": 3.76, "band_gap_with_spin_orbit_eV": 3.46}, "ground_state": {"method": "r²SCAN+rVV10", "program": "dft", "energy_above_hull_meV_per_atom": 0, "band_gap_eV": 2.44, "band_gap_with_spin_orbit_eV": 2.43, "magnetic_order": "antiferromagnetic"}, "notes_on_the_results": {"notes": ["Spin–orbit coupling doesn't change the gap in r²SCAN+rVV10 on this structure, and so is taken not to change HSE06's."]}, "run_times": {"this_property": ["HSE06 single point with band energies (10 atoms, 36 k-points, bands at 5 k-points, spin-polarised): 17 s on 16 vCPUs (Intel Xeon)."]}}